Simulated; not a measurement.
{"formula": "Mg5Pt4Ga", "space_group": "P4/mmm", "property": "optical response and colour of a metal", "method": {"name": "r²SCAN", "program": "dft", "known_error": "In our tests on 21 metals, its reflectance near 633 nm missed the measured one by 4 percentage points in the median, but by 19 to 28 in copper, TiN and AuAl₂, and in an earlier test by 38 in VN."}, "notes": ["The spectrum is that of independent particles, without local fields or spin–orbit coupling. The free electrons' damping isn't calculated, but taken as 0.1 eV. The transitions between bands are smeared by 0.1 eV, and their lifetimes, which would smooth peaks and dips, are left out.", "A reflectance is a flat surface's at normal incidence, and the colour is that of its mirror reflection in daylight. They and ε are means over polarisations. The film is free-standing and has that mean ε, and the sunlight is AM1.5G. The sphere is far smaller than the wavelength, and a value for a range is a mean over photon energy.", "The lowest plasmon is taken as the first energy at which ε₁ rises through zero with an ε₂ under 2, or under 5 if that zero is sharp. The strongest peak of energy loss can lie far higher. Over 8 eV ε₁ often grazes zero, so the plasmon can be many eV wide, and another zero could have counted. Its energy hasn't been tested against measurement."], "caution": "The crystal's structure or ground state is in some doubt; see the notes after the results.", "values": {"unscreened_plasma_energy_of_free_electrons_eV": 6.56, "least_unscreened_plasma_energy_over_polarisations_eV": 6.18, "polarisation_of_plasmon_and_onset": "none, as they are those of the mean ε", "lowest_plasmon_eV": 15.06, "interband_onset_eV": null, "reflectance_percent": {"450 nm": 68, "550 nm": 77, "633 nm": 79, "650 nm": 79}, "permittivity_at_633_nm": {"ε1": -20, "ε2": 16}, "interband_ε2": {"0.5 eV": 88, "0.75 eV": 58, "1 eV": 34, "1.25 eV": 28, "1.5 eV": 27, "2 eV": 14, "3 eV": 7.0, "5 eV": 4.8}, "plasmonic_quality_−ε1/ε2_at_633_nm": 1.3, "colour_CIELAB": {"L*": 90, "a*": -1, "b*": 6, "C*": 6}, "sunlight_absorbed_by_an_opaque_piece_percent": 22, "daylight_through_a_10_nm_film_percent": 27, "width_of_hyperbolic_range_eV": 0.0, "absorption_of_a_small_sphere_in_water_um2_per_um3": {"400 to 700 nm": 18, "700 to 1350 nm": 2.5}, "mean_interband_ε2_from_800_to_2500_nm": 43}, "structure": {"cell": {"a": 3.19, "c": 15.682}, "sites": [["Mg", "1a", 0, 0, 0], ["Mg", "2g", 0, 0, 0.1948], ["Mg", "2g", 0, 0, 0.3883], ["Pt", "2h", 0.5, 0.5, 0.0973], ["Pt", "2h", 0.5, 0.5, 0.2945], ["Ga", "1d", 0.5, 0.5, 0.5]], "relaxed_in": "r²SCAN", "starting_structure": "a calculated one from the Alexandria database"}, "ground_state": {"method": "r²SCAN", "program": "dft", "energy_above_hull_meV_per_atom": 85, "magnetic_order": "none"}, "notes_on_the_results": {"notes": ["The free electrons' plasma energy is 6.56 eV (6.7 across c and 6.2 along c). The mean ε₁ first rises through zero at 8.04 eV, but with an ε₂ of 2.4 that is too damped to count as a plasmon. With such a loss a zero counts only if its width is under a fifth of its energy, and this one's width is 3.98 eV. The lowest zero that is sharp, or has little loss, is the plasmon at 15.06 eV.", "The mean ε₂ of the transitions between bands is already over 1 at 0.3 eV, the lowest energy that is looked at, so no onset is given. A clear window, in which it stays under 1 just above the plasmon, is looked for only where the plasmon lies under 5 eV.", "At 633 nm, depending on the polarisation, it reflects 80% across c and 75% along c, a contrast of 5 points.", "The absorption of a small sphere of it in water has no strong, clear peak between 0.5 and 5 eV, but rises to 103 μm² per μm³ by 5 eV. The sphere's plasmon needs ε₁ near −3.5 and a small ε₂.", "From 7.72 eV to 8 eV, the highest that is looked at, ε₁ is negative for one polarisation and positive for another. But to count as hyperbolic it has to be larger in size than ε₂ in both, and no such range is 0.05 eV wide. Within that stretch it comes nearest at 7.99 eV, where ε is 0.19 + 2.4i across c and −0.55 + 2.3i along c.", "The remaining notes are on the crystal's structure and ground state.", "Started from a learned potential's guess instead, DFT relaxes the crystal into another form, with space group P4/mmm and 16.06 Å³ per atom, which is 21 meV per atom lower, and which the energy above the hull doesn't count."]}, "run_times": {"this_property": ["r²SCAN single point with independent-particle optics (10 atoms, 392 k-points, 140 bands, k·p interpolation between the k-points): 55 s on 4 vCPUs (AMD EPYC)."]}}